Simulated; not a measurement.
{"formula": "Sr4Cu2Zn3", "space_group": "C2/m", "property": "optical response and colour of a metal", "method": {"name": "r²SCAN", "program": "dft", "known_error": "In our tests on 21 metals, its reflectance near 633 nm missed the measured one by 4 percentage points in the median, but by 19 to 28 in copper, TiN and AuAl₂, and in an earlier test by 38 in VN."}, "notes": ["The spectrum is that of independent particles, without local fields or spin–orbit coupling. The free electrons' damping isn't calculated, but taken as 0.1 eV. The transitions between bands are smeared by 0.1 eV, and their lifetimes, which would smooth peaks and dips, are left out.", "A reflectance is a flat surface's at normal incidence, and the colour is that of its mirror reflection in daylight. They and ε are means over polarisations. The film is free-standing and has that mean ε, and the sunlight is AM1.5G. The sphere is far smaller than the wavelength, and a value for a range is a mean over photon energy.", "r²SCAN puts the filled d bands of Cu too high, so any transitions from them begin too low, in a true metal by some tenths of an eV.", "The lowest plasmon is taken as the first energy at which ε₁ rises through zero with an ε₂ under 2, or under 5 if that zero is sharp. The strongest peak of energy loss can lie far higher. Over 8 eV ε₁ often grazes zero, so the plasmon can be many eV wide, and another zero could have counted. Its energy hasn't been tested against measurement."], "values": {"unscreened_plasma_energy_of_free_electrons_eV": 3.28, "least_unscreened_plasma_energy_over_polarisations_eV": 2.74, "polarisation_of_plasmon_and_onset": "in the direction in which the crystal conducts best", "lowest_plasmon_eV": 9.55, "interband_onset_eV": null, "reflectance_percent": {"450 nm": 56, "550 nm": 60, "633 nm": 66, "650 nm": 67}, "permittivity_at_633_nm": {"ε1": -8.4, "ε2": 9.0}, "interband_ε2": {"0.5 eV": 73, "0.75 eV": 56, "1 eV": 35, "1.25 eV": 22, "1.5 eV": 17, "2 eV": 8.8, "3 eV": 4.5, "5 eV": 3.0}, "plasmonic_quality_−ε1/ε2_at_633_nm": 0.93, "colour_CIELAB": {"L*": 82, "a*": 2, "b*": 5, "C*": 5}, "sunlight_absorbed_by_an_opaque_piece_percent": 34, "daylight_through_a_10_nm_film_percent": 43, "width_of_hyperbolic_range_eV": 0.0, "absorption_of_a_small_sphere_in_water_um2_per_um3": {"400 to 700 nm": 36, "700 to 1350 nm": 5.3}, "mean_interband_ε2_from_800_to_2500_nm": 38}, "structure": {"cell": {"a": 16.96, "b": 4.019, "c": 7.674, "beta": 110.16}, "sites": [["Sr", "4i", 0.2338, 0, 0.197], ["Sr", "4i", 0.4256, 0, 0.6163], ["Cu", "4i", 0.4156, 0, 0.0375], ["Zn", "2a", 0, 0, 0], ["Zn", "4i", 0.0958, 0, 0.7728]], "relaxed_in": "r²SCAN", "starting_structure": "a calculated one from the Alexandria database"}, "ground_state": {"method": "r²SCAN", "program": "dft", "energy_above_hull_meV_per_atom": 61, "magnetic_order": "none"}, "notes_on_the_results": {"notes": ["The free electrons' plasma energy is 3.28 eV (3.9 along b, 3.1 at 30° from a and 2.7 at 51° from c). The plasmon is given for light polarised in the direction in which the crystal conducts best. With the transitions between bands, the lowest plasmon lies at 9.55 eV, where that polarisation's ε₁ rises through zero and ε₂, with the free electrons' part, is 0.72.", "Up to 8 eV, the mean ε₂ of the transitions between bands has a local peak of 5.5 at 4.0 eV. For light polarised in the direction in which the crystal conducts best, the ε₂ of the transitions between bands is already over 1 at 0.3 eV, the lowest energy that is looked at, so no onset is given. A clear window, in which it stays under 1 just above the plasmon, is looked for only where the plasmon lies under 5 eV.", "At 633 nm, by axis, ε is −12 + 6.4i along b, −8.0 + 9.3i at 33° from c and −5.2 + 11i at 53° from a. Depending on the polarisation, the reflectance runs from 56 to 78%, a contrast of 22 points.", "The absorption of a small sphere of it in water has no strong, clear peak between 0.5 and 5 eV, but rises to 129 μm² per μm³ by 5 eV. The sphere's plasmon needs ε₁ near −3.5 and a small ε₂.", "From 3.51 eV to 3.95 eV, ε₁ is negative for one polarisation and positive for another, and that is the widest of several such stretches. But to count as hyperbolic it has to be larger in size than ε₂ in both, and no such range is 0.05 eV wide. Within that stretch it comes nearest at 3.68 eV, where ε is −2.5 + 3.6i along b and 1.2 + 4.7i at 51° from a."]}, "run_times": {"this_property": ["r²SCAN single point with independent-particle optics (9 atoms, 288 k-points, 147 bands, k·p interpolation between the k-points): 54 s on 16 vCPUs (Intel Xeon)."]}}